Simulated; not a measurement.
{"series": "Ions by the loss of OH from GaHₙ(OH), in the gas", "what_changes": "the number of H ligands, n", "about": "These values are gathered from the members' own records, and the series may have further members that aren't given here. A pair of members is compared in the methods that have both. The methods disagree on it if two put it in opposite orders, each by more than any stated margin, and it's otherwise too close to tell if one is within that margin. Signs are counted likewise. A percentage is null where the mean size is within the margin. Agreement between methods doesn't show that they're right.", "quantities": [{"quantity": "the threshold at 0 K of dissociative attachment, with the electron on what is lost, in eV", "methods_and_checks": ["A threshold is the least energy that an electron has to bring for the parts at rest, with no barrier or resonance calculated, and a negative one means that the step gives out energy. Single points in PySCF, in a triple-zeta basis with diffuse functions (quadruple zeta for CCSD(T)), on ωB97X-D3(BJ) structures, with a shared spin–orbit shift and, unless the value is vertical, zero-point energy. A member may never have been made. Each ion has the lowest form that any start reached. Other isomers weren't searched for, and may lie lower. Thresholds of attachment aren't checked against measurements."], "members": [{"member": "e⁻ + Ga(OH) → Ga + OH⁻", "ωB97M-V": 2.95, "PBE0-D3(BJ)": 2.96, "r²SCAN-D4": 3.01, "B2GP-PLYP-D3(BJ)": 2.96, "CCSD(T)": 2.93}, {"member": "e⁻ + GaH(OH) → GaH + OH⁻", "ωB97M-V": 1.14, "PBE0-D3(BJ)": 1.33, "r²SCAN-D4": 1.48, "B2GP-PLYP-D3(BJ)": 1.23, "CCSD(T)": 1.14}, {"member": "e⁻ + GaH2(OH) → GaH2 + OH⁻", "ωB97M-V": 2.85, "PBE0-D3(BJ)": 2.86, "r²SCAN-D4": 2.86, "B2GP-PLYP-D3(BJ)": 2.89, "CCSD(T)": 2.89}], "agreement": {"margin": 0.05, "all methods": {"on_each_member's_sign": {"agree": 3, "disagree": 0}, "on_each_pair's_order": {"agree": 2, "disagree": 0, "too_close_to_tell": 1}}, "PBE0-D3(BJ) against ωB97M-V": {"on_each_member's_sign": {"agree": 3, "disagree": 0}, "on_each_pair's_order": {"agree": 3, "disagree": 0}, "mean_difference": 0.07, "mean_absolute_difference_as_percent_of_the_mean_size": 3.0, "mean_absolute_difference_in_changes_between_members_as_percent_of_their_mean_size": 9.9}, "r²SCAN-D4 against ωB97M-V": {"on_each_member's_sign": {"agree": 3, "disagree": 0}, "on_each_pair's_order": {"agree": 3, "disagree": 0}, "mean_difference": 0.137, "mean_absolute_difference_as_percent_of_the_mean_size": 5.9, "mean_absolute_difference_in_changes_between_members_as_percent_of_their_mean_size": 18.2}, "B2GP-PLYP-D3(BJ) against ωB97M-V": {"on_each_member's_sign": {"agree": 3, "disagree": 0}, "on_each_pair's_order": {"agree": 3, "disagree": 0}, "mean_difference": 0.0467, "mean_absolute_difference_as_percent_of_the_mean_size": 2.0, "mean_absolute_difference_in_changes_between_members_as_percent_of_their_mean_size": 4.4}, "CCSD(T) against ωB97M-V": {"on_each_member's_sign": {"agree": 3, "disagree": 0}, "on_each_pair's_order": {"agree": 2, "disagree": 0, "too_close_to_tell": 1}, "mean_difference": 0.00667, "mean_absolute_difference_as_percent_of_the_mean_size": 0.9, "mean_absolute_difference_in_changes_between_members_as_percent_of_their_mean_size": 3.3}}}, {"quantity": "the threshold at 0 K of dissociative ionisation, in eV", "methods_and_checks": ["A threshold is the least energy that an electron has to bring for the parts at rest, with no barrier or resonance calculated, and a negative one means that the step gives out energy. Single points in PySCF, in a triple-zeta basis with diffuse functions (quadruple zeta for CCSD(T)), on ωB97X-D3(BJ) structures, with a shared spin–orbit shift and, unless the value is vertical, zero-point energy. A member may never have been made. Each ion has the lowest form that any start reached. Other isomers weren't searched for, and may lie lower. The check that follows covers only the members that are marked as within it. On 16 measured thresholds of dissociative ionisation (of halomethanes, three hydrides and three carbonyls), ωB97M-V is off by a mean of 0.25 eV (2.1%), which passes the limit of 3% that was set beforehand, as do its trends."], "members": [{"member": "e⁻ + Ga(OH) → Ga⁺ + OH + 2 e⁻", "ωB97M-V": 10.57, "PBE0-D3(BJ)": 10.58, "r²SCAN-D4": 10.78, "B2GP-PLYP-D3(BJ)": 10.65, "CCSD(T)": 10.68}, {"member": "e⁻ + GaH(OH) → GaH⁺ + OH + 2 e⁻", "ωB97M-V": 11.3, "PBE0-D3(BJ)": 11.27, "r²SCAN-D4": 11.44, "B2GP-PLYP-D3(BJ)": 11.33, "CCSD(T)": 11.41}, {"member": "e⁻ + GaH2(OH) → GaH2⁺ + OH + 2 e⁻", "ωB97M-V": 11.52, "PBE0-D3(BJ)": 11.48, "r²SCAN-D4": 11.63, "B2GP-PLYP-D3(BJ)": 11.57, "CCSD(T)": 11.67}], "agreement": {"margin": 0.05, "all methods": {"on_each_member's_sign": {"agree": 3, "disagree": 0}, "on_each_pair's_order": {"agree": 3, "disagree": 0}}, "PBE0-D3(BJ) against ωB97M-V": {"on_each_member's_sign": {"agree": 3, "disagree": 0}, "on_each_pair's_order": {"agree": 3, "disagree": 0}, "mean_difference": -0.02, "mean_absolute_difference_as_percent_of_the_mean_size": 0.2, "mean_absolute_difference_in_changes_between_members_as_percent_of_their_mean_size": 5.3}, "r²SCAN-D4 against ωB97M-V": {"on_each_member's_sign": {"agree": 3, "disagree": 0}, "on_each_pair's_order": {"agree": 3, "disagree": 0}, "mean_difference": 0.153, "mean_absolute_difference_as_percent_of_the_mean_size": 1.4, "mean_absolute_difference_in_changes_between_members_as_percent_of_their_mean_size": 10.5}, "B2GP-PLYP-D3(BJ) against ωB97M-V": {"on_each_member's_sign": {"agree": 3, "disagree": 0}, "on_each_pair's_order": {"agree": 3, "disagree": 0}, "mean_difference": 0.0533, "mean_absolute_difference_as_percent_of_the_mean_size": 0.5, "mean_absolute_difference_in_changes_between_members_as_percent_of_their_mean_size": 5.3}, "CCSD(T) against ωB97M-V": {"on_each_member's_sign": {"agree": 3, "disagree": 0}, "on_each_pair's_order": {"agree": 3, "disagree": 0}, "mean_difference": 0.123, "mean_absolute_difference_as_percent_of_the_mean_size": 1.1, "mean_absolute_difference_in_changes_between_members_as_percent_of_their_mean_size": 4.2}}}, {"quantity": "the threshold at 0 K of dissociative attachment, with the electron on what remains, in eV", "methods_and_checks": ["A threshold is the least energy that an electron has to bring for the parts at rest, with no barrier or resonance calculated, and a negative one means that the step gives out energy. Single points in PySCF, in a triple-zeta basis with diffuse functions (quadruple zeta for CCSD(T)), on ωB97X-D3(BJ) structures, with a shared spin–orbit shift and, unless the value is vertical, zero-point energy. A member may never have been made. Each ion has the lowest form that any start reached. Other isomers weren't searched for, and may lie lower. Thresholds of attachment aren't checked against measurements."], "members": [{"member": "e⁻ + Ga(OH) → Ga⁻ + OH", "note": "One determinant may give only part of the spin–orbit lowering of the free Ga⁻, so thresholds that produce it may be too high.", "ωB97M-V": 4.48, "PBE0-D3(BJ)": 4.21, "r²SCAN-D4": 4.2, "B2GP-PLYP-D3(BJ)": 4.53, "CCSD(T)": 4.46}, {"member": "e⁻ + GaH(OH) → GaH⁻ + OH", "ωB97M-V": 2.8, "PBE0-D3(BJ)": 2.71, "r²SCAN-D4": 2.79, "B2GP-PLYP-D3(BJ)": 2.91, "CCSD(T)": 2.81}, {"member": "e⁻ + GaH2(OH) → GaH2⁻ + OH", "ωB97M-V": 3.38, "PBE0-D3(BJ)": 3.32, "r²SCAN-D4": 3.37, "B2GP-PLYP-D3(BJ)": 3.55, "CCSD(T)": 3.48}], "agreement": {"margin": 0.05, "all methods": {"on_each_member's_sign": {"agree": 3, "disagree": 0}, "on_each_pair's_order": {"agree": 3, "disagree": 0}}, "PBE0-D3(BJ) against ωB97M-V": {"on_each_member's_sign": {"agree": 3, "disagree": 0}, "on_each_pair's_order": {"agree": 3, "disagree": 0}, "mean_difference": -0.14, "mean_absolute_difference_as_percent_of_the_mean_size": 3.9, "mean_absolute_difference_in_changes_between_members_as_percent_of_their_mean_size": 12.5}, "r²SCAN-D4 against ωB97M-V": {"on_each_member's_sign": {"agree": 3, "disagree": 0}, "on_each_pair's_order": {"agree": 3, "disagree": 0}, "mean_difference": -0.1, "mean_absolute_difference_as_percent_of_the_mean_size": 2.8, "mean_absolute_difference_in_changes_between_members_as_percent_of_their_mean_size": 16.1}, "B2GP-PLYP-D3(BJ) against ωB97M-V": {"on_each_member's_sign": {"agree": 3, "disagree": 0}, "on_each_pair's_order": {"agree": 3, "disagree": 0}, "mean_difference": 0.11, "mean_absolute_difference_as_percent_of_the_mean_size": 3.1, "mean_absolute_difference_in_changes_between_members_as_percent_of_their_mean_size": 7.1}, "CCSD(T) against ωB97M-V": {"on_each_member's_sign": {"agree": 3, "disagree": 0}, "on_each_pair's_order": {"agree": 3, "disagree": 0}, "mean_difference": 0.03, "mean_absolute_difference_as_percent_of_the_mean_size": 1.2, "mean_absolute_difference_in_changes_between_members_as_percent_of_their_mean_size": 7.1}}}]}